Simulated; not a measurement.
{"formula": "Mg7Zn2", "space_group": "P-3m1", "property": "relaxed structure and formation energy", "method": {"name": "r²SCAN", "program": "dft", "known_error": "On alloys and other crystals with few anions or none in our tests, it missed measured formation enthalpies by 0.05 eV per atom and volumes by 1.5% on average. Its competing phases and elements may have used any of our builds. Put on one zero, their energies agreed within 0.13 meV per atom in nine of ten, but about one magnetic run in fifty ended in another state."}, "notes": ["A learned potential took the relaxation's first steps, and DFT finished it. No distortion of lower symmetry was looked for, except any that an order of spins or orbitals brings, so the crystal may be unstable against one.", "The hull is built from a list of measured and predicted phases of these elements, in the same method. Most of those were relaxed by a learned potential and then loosely by DFT, which in a few left the potential's cell as it was.", "The states at the Fermi level are averaged over about 0.1 eV.", "A label such as Mg1 counts that element's sites, in the structure's order.", "The formation energy is relative to hcp Mg and hcp Zn.", "Our list of phases has no other structure of this formula, so none was compared."], "structure": {"cell": {"a": 4.833, "c": 8.988}, "sites": [["Mg", "1a", 0, 0, 0], ["Mg", "2c", 0, 0, 0.3307], ["Mg", "2d", "1/3", "2/3", 0.1797], ["Mg", "2d", "1/3", "2/3", 0.5464], ["Zn", "2d", "1/3", "2/3", 0.8564]], "relaxed_in": "r²SCAN", "before_relaxation": {"source": "a calculated one from the Alexandria database", "space_group": "P-3m1", "cell": {"a": 4.906, "c": 8.961}, "sites": [["Mg", "1a", 0, 0, 0], ["Mg", "2c", 0, 0, 0.3317], ["Mg", "2d", "1/3", "2/3", 0.1836], ["Mg", "2d", "1/3", "2/3", 0.5462], ["Zn", "2d", "1/3", "2/3", 0.8607]]}}, "values": {"formation_energy_eV_per_atom": 0.0, "energy_above_hull_meV_per_atom": 55, "cohesive_energy_eV_per_atom": 1.66, "band_gap_eV": 0.0, "states_at_fermi_level_per_eV_per_atom": 0.37, "unenhanced_sommerfeld_coefficient_mJ_per_K2_per_mol_of_atoms": 0.87, "density_g_per_cm3": 2.75, "volume_Å3_per_atom": 20.2, "magnetic_order": "none", "dimensions_of_bonding": 3, "is_polar": false, "nearest_neighbours_Å": {"Mg–Zn": 2.79, "Mg–Mg": 2.91}, "neighbours": {"Mg1": "8 Mg (2 at 2.97 and 6 at 3.22 Å) and 6 Zn at 3.07 Å", "Mg2": "11 Mg at 2.97 to 3.40 Å and 3 Zn at 3.26 Å", "Mg3": "4 Zn (3 at 2.81 and 1 at 2.91 Å) and 7 Mg (3 at 3.10, 3 at 3.22 and 1 at 3.30 Å)", "Mg4": "1 Zn at 2.79 Å and 10 Mg at 2.91 to 3.40 Å", "Zn": "11 Mg at 2.79 to 3.26 Å"}, "shortest_distances_of_other_pairs_Å": {"Zn–Zn": 3.8}, "lowest_mixture_of_other_formulas": [{"formula": "Mg", "share_of_atoms": 0.667}, {"formula": "MgZn2", "space_group": "P6_3/mmc", "share_of_atoms": 0.333, "formation_energy_eV_per_atom": -0.165, "structure_is_from": "the Materials Project"}], "energy_above_that_mixture_meV_per_atom": 55}, "notes_on_the_results": {"notes": ["The relaxed crystal is itself among the listed phases, one from Alexandria.", "No moments survive from a start with parallel spins."]}, "run_times": {"relaxation_and_ground_state": ["The learned potential PET-MAD, first guess at the structure, which DFT may not use (9 atoms): 9 s on 4 vCPUs (AMD EPYC).", "r²SCAN single point, 4 runs (9 atoms): from 4 s (243 k-points, light settings) to 11 s (576 k-points) on 4 vCPUs (AMD EPYC), summing to 31 s.", "r²SCAN relaxation (9 atoms, 243 k-points, 4 steps): 6 s on 16 vCPUs (AMD EPYC).", "r²SCAN single point with band energies (9 atoms, 288 k-points, bands at 161 k-points): 7 s on 16 vCPUs (AMD EPYC).", "Together these used 6.1 vCPU-minutes."]}}